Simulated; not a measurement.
{"what": "Modifying a surface, as before an etch: added HCl, on hydroxylated anatase TiO₂(001), with 4.7 terminal OH per nm²", "coverage": "4 HCl molecules in the cell, which is 3.1 per nm², or 4/9 for each (1×1) cell of the unreconstructed face", "series": "The coverage changes, through 1, 2, 4, 6 and 8 in the cell.", "method": "Plane-wave PAW DFT in our DFT code, with a smooth cutoff centred on 570 eV, a Γ-centred 2×2 mesh, a dipole correction, and Gaussian smearing of 0.02 eV, extrapolated to zero. Slabs and gases were relaxed in r²SCAN+rVV10. RPBE, rev-vdW-DF2 and HSE06 are single points on the r²SCAN+rVV10 structures and lattice, and of those only rev-vdW-DF2 has dispersion. The cell keeps the untreated lattice, so a modified layer can be strained. Energies have no zero-point, thermal or spin–orbit terms, and none is a barrier. Each slab's energy had a search for lower electronic states, spin-polarised ones included (a lighter one in HSE06). Each gas is the lowest of a few shapes, in each functional's own lowest spin, which needn't be the measured ground state.", "starting_surface": "Ti₃₆H₁₂O₇₈, over 128.3 Å². The slab was cut from the bulk crystal, with 4 trilayers, of which the lowest 2 are held. Split water has opened every third row of its Ti–O–Ti bridges, at places that were sought with the learned potential PET-MAD and ranked in r²SCAN+rVV10. Its back has the same ending, which is held too. The spacing of the opened rows is this cell's, and the slab leaves out the real clean face's reconstruction. One OH in six gives no hydrogen bond.", "search": "Basin hopping with short anneals, on the learned potentials PET-MAD-XS and PET-MAD-S (1.6), which have no spin, tried 6,439 structures, with the added atoms on the surface, in its bonds and beneath it. The lowest structures with other added elements were also tried here, first on a learned potential. The surface's own atoms could move, but none was added or lost. A structure didn't count if a molecule had come off (but for a hydride that hydrogen bonds hold), if two like added atoms had bonded, if one lay among the held atoms, or if it stood over 6 Å above the starting top. DFT calculated 16 of them and relaxed 11, with PET-MAD-S choosing the optimiser's steps. The lowest in this cell needn't be the real surface's form, nor one that it can reach.", "known_errors": "This surface's values haven't been checked against measurements. On elemental metals, r²SCAN+rVV10 overbound 14 measured adatoms by a mean 12% of their bonds (0.41 eV), and RPBE erred by 5%. Against nine measured enthalpies of reactions among main-group gases, the bare electronic energies were off by a mean 2% (0.16 eV) in r²SCAN+rVV10, 8% in RPBE, 5% in rev-vdW-DF2 and 2% in HSE06. Against four of tungsten's fluorides, which also lack spin–orbit coupling, r²SCAN+rVV10 overbound by a mean 7% (0.9 eV). Removal energies haven't been checked against measurements, and aren't etch rates. They can jump by several eV between coverages, with how well the hole heals. Of about 1,600 whose remaining atoms another calculation also reached, a fifth were over 10% lower with the rest in its lowest known form. RPBE's removal energies can be far below the others'. In one test each on Si, TiN and HfO₂, relaxing the slabs in RPBE at its own volume raised them by 1, 5 and 19% (up to 0.65 eV), which closed under a fifth of that difference. A second search, twice as hard and from another seed, ended over 0.05 eV a cell above or below the first in 3 of 78 plain overlayers, and in 33 of 76 rebuilt layers. Those 33 differed by a median 3% of the mean reaction energy (0.04 eV), and four by over 10%. On the same structures and one k-point, VASP differed from our DFT code by a mean 0.7% in both 173 reaction energies (0.01 eV) and 100 removal energies (0.03 eV).", "lowest_structure_in_r²SCAN+rVV10": "The added atoms lie on the surface, and break none of its back bonds. Still whole: 0 of the 4 HCl. Formed, and still on the surface: 3 H₂O (3 bonded to an atom of the surface).", "reaction_energies_eV (negative is downhill)": [{"reaction": "HCl(g) → HCl(surface, split or whole)", "mean_from_the_starting_surface": {"r²SCAN+rVV10": -1.13, "RPBE": -0.32, "rev-vdW-DF2": -0.93, "HSE06": -0.76}, "methods_on_its_sign": "they agree", "mean_from_2_to_4_in_the_cell": {"r²SCAN+rVV10": -1.15, "RPBE": -0.31, "rev-vdW-DF2": -0.94, "HSE06": -0.78}}], "taking_off_an_atom": {"about": "The energy to take one atom of the surface into the gas, alone or with ligands from within 5 Å. PET-MAD-S ranked up to 12 unlike atoms that have enough within that reach, mostly with only their own and the nearest others, and DFT relaxed what the easiest of those left behind. That had no further search, so each value is an upper bound on its reaction's energy in this cell. A lone atom was taken from a modified site. Bonds and moves are net changes, since a like atom can drop into the hole. Only these products were tried.", "from_this_surface": [{"leaves_as": "H₂O(g)", "its_unpaired_electrons_in_r²SCAN+rVV10": 0, "energy_eV": {"r²SCAN+rVV10": 1.35, "RPBE": 0.69, "rev-vdW-DF2": 1.18, "HSE06": 1.09}, "methods_on_the_sign": "they agree", "bonds_cut": {"Ti–O": 1}, "its_ligands": "It had 2 of its 2 ligands already.", "atoms_tried": 12, "largest_move_of_the_rest_Å": 0.28}]}, "the_modified_layer": {"about": "All in r²SCAN+rVV10, as means over each group. For the surface's own atoms, two numbers are the values before and after the modification. Bonds are judged by distance. A back bond joins two of the starting surface's atoms, other than H and terminal groups, and counts as broken once it's 25% longer or another atom has gone into it. ICOHP (more negative for a stronger covalent bond, and not a bond energy) and the bond order ICOBI come from our DFT code's own, still provisional projection, and compare only between bonds of the same elements. Bader's charges are left out where their basins are in doubt. Löwdin's depend on the projection, and show only trends.", "added_atoms": [{"atoms": "4 Cl, bonded to 1 Ti", "height_over_those_Å": 2.41, "Bader_charge_e": -0.68, "Löwdin_charge_e": -0.46, "Cl–Ti": {"length_Å": 2.449, "range_Å": [2.35, 2.57], "ICOHP_eV": -2.95, "ICOBI": 0.56}}, {"atoms": "4 H, bonded to 1 O", "height_over_those_Å": 0.63, "Bader_charge_e": 0.62, "Löwdin_charge_e": 0.4, "H–O": {"length_Å": 0.98, "ICOHP_eV": -8.98, "ICOBI": 0.73}}], "lowest_and_highest_added_atom_over_the_starting_top_Å": [-0.88, 0.13], "mean_distance_to_the_nearest_like_added_atom_Å": {"H": 3.03, "Cl": 4.19}, "the_surface's_atoms": [{"atoms": "4 O, bonded to 1 H of the added atoms", "rise_Å": 0.08, "Bader_charge_e": [-1.12, -1.24], "change_of_Löwdin_charge_e": -0.06, "back_bonds_an_atom": {"before": 1.0, "kept": 1.0}, "kept_back_bonds": {"to": "Ti", "length_Å": [1.809, 2.043], "ICOHP_eV": [-6.2, -3.43], "ICOBI": [0.983, 0.491]}}, {"atoms": "4 Ti, bonded to 1 Cl of the added atoms", "rise_Å": 0.02, "Bader_charge_e": [2.31, 2.33], "change_of_Löwdin_charge_e": -0.02, "back_bonds_an_atom": {"before": 4.2, "kept": 4.2}, "kept_back_bonds": {"to": "O", "length_Å": [1.917, 1.958], "ICOHP_eV": [-4.63, -4.2], "ICOBI": [0.695, 0.633]}}], "broken_back_bonds_in_the_cell": 0}, "levels_eV": {"about": "The edges are the highest filled and lowest empty levels on the mesh, from the vacuum over the top face. The whole slab's are often states of its untreated back. They are a thin slab's, which may be surface states, and aren't the bulk's ionisation energy or electron affinity.", "edges": {"r²SCAN+rVV10": {"before": {"whole_slab": [-7.97, -5.15]}, "after": {"whole_slab": [-7.6, -5.32]}}, "HSE06": {"before": {"whole_slab": [-8.77, -4.8]}, "after": {"whole_slab": [-8.24, -4.93]}}}, "rise_of_the_vacuum_level_over_the_held_atoms'_potential": {"r²SCAN+rVV10": 0.16, "RPBE": 0.22, "rev-vdW-DF2": 0.16, "HSE06": 0.11}}, "other_structures": {"others_that_r²SCAN+rVV10_relaxed_to_within_0.01_to_0.2_eV_a_cell": 6, "some_with_other_sites_or_bonds (which needn't be the next lowest)": [{"r²SCAN+rVV10_energy_above_this_one_eV_a_cell": 0.13, "added_atoms": "4 Cl bonded to 1 Ti; 4 H bonded to 1 O. Broken bonds of the surface's own: 2."}]}, "structure": {"about": "Relaxed in r²SCAN+rVV10, in Cartesian Å, and without its 90 deepest atoms.", "cell": [[11.325, 0.0, 0.0], [0.0, 11.325, 0.0], [0.0, 0.0, 31.0]], "added": ["Cl 4.37 1.86 13.93", "Cl 0.36 9.71 13.91", "Cl 10.77 5.41 13.90", "Cl 3.66 5.86 13.83", "H 2.49 9.34 13.74", "H 8.68 5.12 13.49", "H 4.08 11.30 12.91", "H 11.22 7.50 12.91"], "others": ["H 0.21 2.48 14.09", "H 0.19 0.88 13.92", "H 3.45 8.11 13.71", "O 0.08 1.74 13.48", "O 3.39 9.05 13.47", "H 6.49 2.37 13.43", "O 7.77 4.99 13.12", "H 7.59 3.97 13.10", "O 7.34 2.55 12.97", "H 3.92 3.68 12.83", "O 7.59 11.11 12.03", "O 3.74 11.24 12.00", "O 7.50 7.68 11.96", "O 11.32 7.51 11.95", "O 3.77 3.68 11.86", "O 0.05 3.70 11.66", "O 11.24 11.32 11.57", "Ti 11.29 5.50 11.52", "Ti 0.01 9.57 11.50", "Ti 3.75 5.73 11.48", "Ti 7.56 1.47 11.46", "O 3.90 7.52 11.45", "Ti 3.78 1.81 11.43", "Ti 7.52 6.01 11.42", "Ti 11.31 1.88 11.39", "Ti 3.75 9.30 11.38", "Ti 7.56 9.42 11.29", "O 5.72 5.52 11.12", "O 1.88 5.63 11.07", "O 9.38 1.91 11.06", "O 9.39 5.60 11.05", "O 1.88 9.43 11.03", "O 1.91 1.77 11.03", "O 9.44 9.38 11.02", "O 5.65 9.50 11.02", "O 5.68 1.70 11.01"]}, "run_times": ["r²SCAN+rVV10 relaxation of the starting surface in our DFT code, with other functionals' single points (126 atoms): 705 s on 16 vCPUs (AMD EPYC).", "r²SCAN+rVV10 relaxations of a gas in our DFT code, with other functionals' single points, 2 runs (2 to 3 atoms): 291 to 800 s each on 8 vCPUs (AMD EPYC).", "r²SCAN+rVV10 relaxations with the treatment undone, in our DFT code (126 atoms): 147 s on 16 vCPUs (AMD EPYC).", "HSE06 single points in our DFT code, from r²SCAN+rVV10's states (126 atoms): 58 s on one H100.", "basin hopping on the learned potentials PET-MAD-XS and PET-MAD-S (1.6), 2 runs (134 atoms): 3,606 to 4,030 s each on 16 vCPUs (AMD EPYC).", "r²SCAN+rVV10 relaxations of a coverage's candidates in our DFT code, with other functionals' single points (134 atoms): 5,822 s on 16 vCPUs (Intel Xeon).", "relaxations with a learned potential, and not DFT (134 atoms): 2 s on one shared H100.", "r²SCAN+rVV10 relaxations of the surfaces that products leave behind, in our DFT code, with other functionals' single points (131 atoms): 2,231 s on 16 vCPUs (AMD EPYC).", "HSE06 single points in our DFT code, from r²SCAN+rVV10's states (134 atoms): 82 s on one H200."]}